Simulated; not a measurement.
{"formula": "SrY2O4", "space_group": "Cmcm", "property": "point defect", "of": {"defect": "Y vacancy"}, "method": {"name": "r²SCAN supercell at one k-point, searched from several starting structures in PBEsol, corrected for its size, and set against HSE06's band edges", "program": "VASP 6.6.1, with our DFT code for the band edges and the permittivity, and pydefect 0.10.1 for the correction", "known_error": "This sort of defect wasn't checked systematically, but donors' levels deeper than 0.1 eV were 0.4 eV from measured ones on average, and anion vacancies' 0.6 eV, and localised holes were up to 0.8 eV too deep; formation energies were 0.5 eV off for Schottky and Frenkel pairs, nearly all in halides, and a like calculation of neutral oxygen vacancies was 0.8 eV off."}, "notes": ["Charges from +3 to −3 were calculated, in a supercell of 70 atoms whose images lie 10.1 Å apart. There, at one mean-value k-point, away from Γ, VASP relaxed 49 defect structures with PBEsol, and then, with r²SCAN, the best at each charge that the defect held. A relaxation stops, often at its first step in the second functional, once it is predicted to gain under 4 meV more in the first or 8 meV in the second, and that gain is counted. One that runs out of steps may have up to 50 meV left. The size correction (after Kumagai and Oba) uses a static permittivity of 16.2 to 19.2 by axis.", "The remaining notes are on the crystal's structure and ground state.", "The gap in r²SCAN is typically 20 to 30% too narrow, by our tests."], "caution": "Some of these results are doubtful; see the notes after them.", "values": {"host_band_gap_eV": 4.7, "stable_charges": null, "transition_levels": [{"charges": "+3/+2", "above_valence_band_eV": 0.37, "below_conduction_band_eV": 4.33}, {"charges": "+2/0", "above_valence_band_eV": 0.93, "below_conduction_band_eV": 3.77}, {"charges": "0/-1", "above_valence_band_eV": null, "below_conduction_band_eV": null}, {"charges": "-1/-2", "above_valence_band_eV": null, "below_conduction_band_eV": null}, {"charges": "-2/-3", "above_valence_band_eV": 2.01, "below_conduction_band_eV": 2.69, "kind": "hole localised at the defect"}], "formation_energy_with_fermi_level_at_valence_band_top_eV": {"+3": 2.55, "+2": 2.92, "+1": 3.85, "0": 4.78, "-1": null, "-2": 7.16, "-3": 9.17}, "formation_energy_with_fermi_level_in_mid_gap_eV": 2.12, "growth_for_these_energies": {"favours_the_defect": "most", "chemical_potentials_from_elements_at_0_K_eV": {"Y": -8.03}, "in_equilibrium_with": ["the phases into which the crystal would decompose, in its place", "O₂ gas at 1000 K and 1 bar", "solid Y₂O₃ from the Materials Project"]}, "opposite_growth": {"chemical_potentials_from_elements_at_0_K_eV": {"Y": -0.75}, "in_equilibrium_with": ["the phases into which the crystal would decompose, in its place", "elemental Sr", "solid SrO from the Materials Project", "solid Y₂O₃ from the Materials Project"], "adds_to_formation_energy_eV": 7.28}, "unpaired_electrons": {"+3": 0, "+2": 1, "0": 1, "-1": 0, "-2": 1, "-3": 0}, "capture_of_a_carrier": {"charge_before": -2, "captures": "electron", "zero_phonon_line_eV": 2.69, "relaxation_energy_eV": 1.09, "mean_phonon_energy_meV": 46, "huang_rhys_factor": 23.7, "classical_barrier_to_nonradiative_capture_eV": 0.59, "emission_peak_if_radiative_eV": 1.6, "emission_width_at_300_K_eV": 0.63}}, "structure": {"cell": {"a": 3.363, "b": 11.15, "c": 11.096}, "sites": [["Sr", "4c", 0, 0.1128, 0.25], ["Y", "8f", 0, 0.3669, 0.0727], ["O", "4a", 0, 0, 0], ["O", "4c", 0, 0.4545, 0.25], ["O", "8f", 0, 0.2645, 0.6087]], "relaxed_in": "r²SCAN", "starting_structure": "a calculated one from the Alexandria database"}, "ground_state": {"method": "r²SCAN", "program": "our DFT code", "energy_above_hull_meV_per_atom": 32, "magnetic_order": "none"}, "notes_on_the_results": {"notes": ["Aligned by the mean electrostatic potential, HSE06's valence-band top lies 0.76 eV below r²SCAN's, and its conduction-band bottom 0.26 eV above r²SCAN's, whose gap is 3.68 eV with the supercell's settings. Unless it is said below, a deep level stays put while those edges move, so its depth changes by that edge's shift.", "The level (+2/0) takes more than one electron at once, but there the charge +1 lies 0.00 eV higher, so near that a negative U isn't shown. The charges' crossing (0/−3) lies 1.46 eV above the valence-band top. At the level (−2/−3) the hole is localised on a single O (one with 2 Sr and 2 Y neighbours). Its energy is taken from the orbital that it empties, in the distorted cell with that orbital filled, since r²SCAN would spread it out, and moves with the valence-band top from r²SCAN to HSE06.", "At a charge of −3, its 6 nearest O (at first 2.20 to 2.38 Å away) move about 0.25 Å outwards. At a charge of 0, with one unpaired electron and 84% of the atoms' spin on two O, one O atom nearby moves 1.8 Å, and then has 1 O at 1.39 Å. At a charge of +2, with one unpaired electron and 49% of the atoms' spin on one O, one O atom nearby moves 2.0 Å, into the empty site, and then has 2 O at 1.43 Å. At a charge of +3, one O atom nearby moves 2.1 Å, into the empty site, and then has 2 O at 1.40 to 1.63 Å, while one other O atom moves 1.4 Å towards the site, and 4 atoms have between them formed 2 O–O bonds of 1.41 Å. At a charge of −2 the defect has the localised hole. 78% of its orbital is on one O, with 6% on another O nearby. The first O's 2 bonds to Y, of 2.18 Å, lengthen by 0.19 Å, and its 2 bonds to Sr, of 2.61 Å, lengthen by 0.02 Å.", "At a charge of −1 it or the atoms near it can rearrange, but the best such structure that was found misses being stable by 0.50 eV where it comes nearest: one O atom nearby moves 2.2 Å, and then has 1 O at 1.50 Å.", "These energies put the crystal 22 meV per atom above its competing phases of other formulas, which is within the functional's error, so it is taken as level with them, which narrows the chemical potentials' range or fixes them.", "At a charge of −2 the defect can capture an electron from the conduction-band bottom, which frees 2.69 eV. The atoms then move, by 2.5 amu^½ Å in mass-weighted distance, and give 1.09 eV to phonons, so the emission peaks at 1.60 eV. Of that relaxation, 0.37 eV is the correction for the cell's size, mostly for the ions' polarisation beyond it. The motion and its forces are only those within the cell. By the forces that set off that motion, the phonons' mean energy is 46 meV, and so the Huang–Rhys factor is 24. That makes the band 0.53 eV wide at half its height in the cold, and 0.63 eV at 300 K. The two states' parabolas cross 0.59 eV up, which is the classical barrier to capture without light. Any error in HSE06's gap passes into these energies. Stiff modes rule the phonons' mean energy, so the Huang–Rhys factor is a lower bound. In our tests in GaN, this method's emission peaks were 0.15 to 0.9 eV too low.", "At a charge of +1 at least one starting structure didn't settle, or rearranged the whole cell, and is left out. At a charge of −1 or above, the vacancy's holes can bond the anions around it in many ways. So further starting structures brought those anions together, or moved one towards the empty site. The most promising new structures, if any, were also relaxed in r²SCAN, and count where it finds them clearly lower. A still lower one isn't ruled out.", "The closed shell at a charge of −1 came out unstable beside a stable open one, from whose structure it wasn't started. So a lower form or spin of it may have been missed, and its energy and levels aren't settled. By this method a hole also traps itself in the perfect crystal, by 0.62 eV, so no more than the rest of its depth binds it to the defect.", "These numbers aren't settled, and are only for information. The charges that came out stable are +3, +2, 0, −2 and −3. With the Fermi level at the valence-band top, the formation energy came out at 6.47 eV at a charge of −1. Counted from the valence-band top, the runs put the level (0/−2) at 1.19 eV.", "O₂ is taken as no richer than at 1000 K and 1 bar, and all else is at 0 K. With the Fermi level less than 1.64 eV below the conduction-band bottom its energy is below zero, so it would form until it had pushed the Fermi level back.", "The size correction reaches 1.5 eV, so the energy at a charge of −3 is less sure. The level (+3/+2) lies inside r²SCAN's own valence band, and would leave the gap if it moved with that edge to HSE06's. By this method, the last hole at a charge of +3 is bound hardly more deeply, if at all, than one that traps itself in the perfect crystal, which gains 0.62 eV with its self-interaction avoided. So it may belong or pass to the host, and that charge may not be stable. Only the nearest neighbours are listed, so longer bonds may be left out. HSE06 often makes so wide a gap too narrow, by a few tenths of an eV or, in the widest, by over 2 eV, so levels may lie further from one edge or both than is given, and one just inside the true gap may be missed. The edges' error also passes into the formation energies of charged states, and of those with a shallow or localised carrier.", "The remaining notes are on the crystal's structure and ground state.", "The crystal lies 32 meV per atom above another structure of this formula, a measured one (COD 2002282) in space group Pnma."]}, "run_times": {"this_property": ["Our DFT code, r²SCAN single point (14 atoms, 48 k-points): 9 s on 4 vCPUs (AMD EPYC).", "Our DFT code, HSE06 single point with band energies (14 atoms, 24 k-points, bands at 1 k-point): 30 s on 16 vCPUs (AMD EPYC).", "Our DFT code, r²SCAN single point with band energies (14 atoms, 96 k-points, bands at 4 k-points): 13 s on 4 vCPUs (AMD EPYC).", "Our DFT code, r²SCAN DFPT Γ-point phonons, permittivity and Born charges with their ground state (14 atoms, 48 k-points, further k-points of its own for the field's response): 28 s on 16 vCPUs (AMD EPYC).", "pydefect, finite-size charge corrections, 60 runs: 2 to 6 s each on 4 vCPUs, summing to 2.6 min.", "Its runs, timed or not, include those on the perfect crystal, and any on an element, but not those behind its hull of competing phases."]}}